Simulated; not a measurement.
{"fragment": "IrO(hfac)", "formula": "IrC5HO3F6", "abbreviations": {"hfac": "hexafluoroacetylacetonate, C5HO2F6"}, "face": "Ir(211)", "about": "Part of a network of reactions for the thermal atomic layer deposition of Ir on itself. The slab was cut from the crystal at rev-vdW-DF2's lattice (a = 3.859 Å), and is 8.5 Å thick, with its lowest 50% of atoms held. It has (111) terraces three atoms wide, between (100) steps. In rev-vdW-DF2's tests of this slab with Cl, CO and an adatom, a finer k-mesh than the energies' moved an energy of adsorption by up to 0.008 eV (0.4%), a wider cell (where the site was the same) by 0.009 eV (0.5%), and more held layers by 0.02 eV (1.2%), where the percentages are of those energies' mean size.", "method": "Plane-wave PAW DFT. rev-vdW-DF2 made the structures and vibrations, from starts that learned potentials proposed, and r²SCAN+rVV10, optB88-vdW and RPBE are single points on those structures. optB88-vdW is close kin to rev-vdW-DF2, so their agreement shows little, and RPBE has no dispersion, so it binds large fragments too weakly. A star marks what is adsorbed. Each fragment is alone in its cell on a clean face, where a film that grows is crowded and rough. Energies are electronic, with no zero-point energy unless they say so. The slab is Ir120, with its lowest 60 atoms held, in a cell of 1.82 nm² by 25 Å, with a dipole correction. Its k-mesh is 2×2 shifted for structures and 2×2 shifted for energies, which are extrapolated from a Gaussian smearing of 0.2 eV. Each energy had a search for lower electronic states. rev-vdW-DF2's also tested for a magnet, and the other methods have spin only where it found one. Free molecules and solids were relaxed in rev-vdW-DF2 too, in cells and meshes of their own, and each method has one cutoff for them and the slab. Atoms count as bonded within 1.22 times the sum of their covalent radii plus 0.1 Å, and hollows of different stacking aren't told apart. Wavenumbers are with the slab held still, so by the reduced mass the stretch of a bond to one of its atoms is too low, by up to about half where that atom is much the lighter.", "search": "The learned potential PET-MAD relaxed 112 starts, which were made by docking it at random sites. It then tried 96 changes to the lowest. Another learned potential relaxed 144 more starts. DFT relaxed 4 of the proposed structures.", "known_errors": ["Against 9 binding energies of H, O and small molecules on Ru, Rh and Ir, derived from measurements, the mean absolute error was 0.33 eV (29% of the mean size) in rev-vdW-DF2, 0.49 (43%) in r²SCAN+rVV10, 0.33 (29%) in optB88-vdW and 0.29 (25%) in RPBE. In rev-vdW-DF2, all of them were too strong. RPBE's error is mostly that of NH₃ and two alkanes, which it binds too weakly or not at all. In rev-vdW-DF2, 7 differences between them of over 0.2 eV (0.61 on average) were 25% off, and 100% had the right sign. So rev-vdW-DF2 missed our pass mark (0.2 eV and 25%, with differences under 50% off and 85% right in sign). Trends between faces are barely tested. No measured case had a halogen, a precursor or a large ligand, or was on Mo or a compound.", "In all 26 whole reactions that were checked against tabulated enthalpies (of metal halides, carbonyls and RuO₄), all four methods put the way from the gaseous precursor to the film too far uphill, by a mean 1.6 to 1.9 eV a molecule (47% to 57% of the mean size). Their spread doesn't show this error, and how it's shared among the steps is unknown.", "A random 75 early fragments were searched again, about three times as hard and from another seed. In rev-vdW-DF2 that found a state over 0.1 eV lower (3% of a mean formation energy) in 6 of them, by at most 0.8 eV. The larger ones among them had had about 50 to 65 starts on PET-MAD, where later ones have 112."], "first_starts_that_became_something_else_on_PET-MAD": {"IrO(CF3C(O)CHC(CF)O)* + 2 F*": 3, "IrO(CF3C(O)CC(CF3)O)* + H*": 3, "IrO* + hfac*": 2, "IrO(CF2C(O)CHC(CF3)O)* + F*": 2, "others": 1}, "formation_energy_eV": {"reaction": "Ir(solid) + 3 H2O(g) + 5 CH4(g) + 6 HF(g) → IrO(hfac)* + 15.5 H2(g)", "rev-vdW-DF2": 8.66, "r²SCAN+rVV10": 8.95, "optB88-vdW": 8.24, "RPBE": 12.01, "range": "3.77 eV, 40% of their mean size (0.71 eV without RPBE)", "signs": "agree"}, "in_rev-vdW-DF2": {"bonded": "Ir to 5 Ir; O to 1 Ir (×2); C to 1 Ir (×2)", "bonds_to_the_slab_Å": {"Ir1–Ir(s)": [2.59, 2.6, 2.67, 2.72, 2.73], "O2–Ir(s)": [1.93], "C5–Ir(s)": [2.22], "C7–Ir(s)": [2.18], "O8–Ir(s)": [1.99]}, "own_bonds_Å": {"Ir1–O2": 1.94, "Ir1–O3": 2.22, "O3–C4": 1.26, "C4–C5": 1.44, "C5–C7": 1.46, "C7–O8": 1.35, "C7–C9": 1.54, "C9–F10": 1.36, "C9–F11": 1.35, "C9–F12": 1.35, "C4–C13": 1.55, "C13–F14": 1.36, "C13–F15": 1.34, "C13–F16": 1.35}, "bader_charge_e": -1.03, "bader_charges_e": {"Ir1": 0.52, "O2": -0.72, "O3": -1.07, "C4": 0.88, "C5": -0.1, "C7": 0.55, "O8": -0.94, "C9": 1.77, "F10": -0.61, "F11": -0.64, "F12": -0.64, "C13": 1.76, "F14": -0.61, "F15": -0.64, "F16": -0.64}, "work_function_eV": {"clean": 5.53, "with_it": 5.77}, "d_band_centre_of_the_bonded_atoms_when_clean_eV": -2.06, "largest_move_of_a_slab_atom_Å": 0.14, "wavenumbers_cm-1": "24 38 47 50 59 62 86 96 99 129 130 143 159 206 219 233 240 295 317 370 393 398 416 465 489 519 541 566 585 622 669 682 714 774 823 886 987 1058 1069 1078 1120 1125 1172 1212 1234 1403 1478 3070", "poses_and_their_eV_above_it_on_the_structures_mesh": [["Ir to 5 Ir; O to 1 Ir (×2); C to 1 Ir (×2)", 0.0], ["Ir to 5 Ir; O to 1 Ir (×3); C to 1 Ir (×3)", 0.16], ["Ir to 5 Ir; O to 1 Ir (×2); C to 1 Ir (×2)", 0.16], ["Ir to 5 Ir; O to 1 Ir (×2); C to 1 Ir (×3)", 0.17]], "structure_Å": "Ir1 0.00 0.00 0.79; O2 -1.46 0.78 1.79; O3 1.72 -0.03 2.20; C4 2.61 -0.88 2.42; C5 4.04 -0.72 2.25; H6 4.62 -1.54 2.70; C7 4.80 0.50 2.03; O8 4.25 1.74 2.00; C9 6.20 0.54 2.68; F10 6.07 0.81 4.00; F11 6.97 1.50 2.13; F12 6.85 -0.65 2.57; C13 2.15 -2.23 3.03; F14 2.04 -2.07 4.37; F15 0.94 -2.59 2.56; F16 3.01 -3.24 2.81; Ir(s) -0.14 1.32 -1.43; Ir(s) 0.42 -1.43 -1.34; Ir(s) 2.23 0.39 -0.72; Ir(s) -2.44 0.85 0.14; Ir(s) -1.81 -1.88 0.02; Ir(s) 4.65 -0.55 0.13; Ir(s) 4.09 2.16 0.07"}, "run_times": ["a search for a fragment's poses with the learned potential PET-MAD (136 atoms): 1,498 s on 16 vCPUs (AMD EPYC).", "relaxations with a learned potential, and not DFT (136 atoms): 42 s on one shared H100.", "rev-vdW-DF2 relaxation of a slab, 5 runs (120 to 136 atoms): 117 to 640 s each on 16 vCPUs (AMD EPYC).", "rev-vdW-DF2 single point on a slab, with a search for lower electronic states, 3 runs (120 to 136 atoms): 74 to 1,698 s each on 16 vCPUs (AMD EPYC, Intel Xeon).", "r²SCAN+rVV10 single point on a slab, with a search for lower electronic states, 2 runs (120 to 136 atoms): 293 to 294 s each on 16 vCPUs (AMD EPYC).", "optB88-vdW single point on a slab, with a search for lower electronic states, 2 runs (120 to 136 atoms): 106 to 266 s each on 16 vCPUs (AMD EPYC, Intel Xeon).", "RPBE single point on a slab, with a search for lower electronic states, 2 runs (120 to 136 atoms): 81 to 91 s each on 16 vCPUs (AMD EPYC).", "rev-vdW-DF2 force constants of an adsorbate by finite differences in the DFT code, 3 runs (136 atoms): 1,765 to 2,828 s each on 16 vCPUs (AMD EPYC, Intel Xeon)."]}